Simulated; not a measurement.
{"material": "amorphous Mg₀.₅Si₀.₅O₁.₂₉N₀.₁₄ on monolayer WS₂", "family": "amorphous insulators on monolayer channels", "design": {"channel": "WS2", "host": "Si", "guest": "Mg", "share": 0.5, "nitrogen": 0.1}, "what": "one periodic stack of amorphous Mg₀.₅Si₀.₅O₁.₂₉N₀.₁₄ and monolayer WS₂, with two interfaces", "formula": "Mg28W12H8N8O76S24Si28", "method": "A stack is periodic, with one perfect trigonal prismatic sheet of 12 formula units between the two faces of a film of the insulator. The film was melted and quenched alone by the learned potential PET-MAD, with every mass set to 25 u, and four hydrogens on each face, which extra anions balance (two H₂O in an oxide). Restraints kept it within 21 Å, the anions apart, and each hydrogen on an anion near its face. That potential, with D3's dispersion, laid the sheet on the film and set the stack's height. Then r²SCAN+rVV10 relaxed its atoms for up to about eight steps at Γ, and r²SCAN at one other k-point lined up the sheet and the film's middle by the potentials at their atoms. The insulator's edges are medians over 6 cells of the glass alone, which PET-MAD quenched and r²SCAN relaxed. They are from PBE0 with 1/ε∞ of exact exchange, in one snapshot of PET-MAD's zero-point and 300 K vibrations. The sheet is cut from the 2H crystal, as r²SCAN+rVV10 relaxes that. Its edges are the free sheet's in HSE06, each moved as spin–orbit coupling moves r²SCAN's. The code is our DFT code, but for the crystal, the spin–orbit shifts and the glass's ε∞, which are VASP's. VASP is version 6.6.1, in our patched build r9 for the channel, and its unpatched build for the permittivity. Stacks and cells of the glass are tested by their structures, with limits of our own, and those that fail are left out of the means. A stack fails if its film flew apart in the melt, if its film is polarised, if it holds a molecule of N₂, or if it partly crystallised. A cell of the glass fails for either of the last two reasons, and also counts as partly crystallised if neighbouring cations' bond-order vectors q₆ overlap by over 0.5 on average. One with a bond between two anions is also run in r²SCAN on 2×2×2 k-points, and fails unless it has a gap of at least 0.5 eV there. Any that fail several tests are counted under only one. The method's own check against measurements was made without these tests. A film counts as polarised if its ions' formal charges, such as −2 for O, add up to a dipole of over 15 e Å, or if its potential varies by over 1 eV with depth. That potential is r²SCAN's at the atoms, less the bulk glass's, averaged over each of six layers 3 Å deep, and without the part that the two surfaces share in the median of this design's films.", "check_against_measurements": {"summary": "This method failed its check, against 20 barriers for holes by photoemission on MoS₂ and WS₂ of one or more layers. A change of insulator was 1.31 eV off (root mean square), where 0.5 was allowed and predicting no change gives 1.28. The values were 1.0 eV off, and the worst, one each of TiO₂ and ZnO, 2.5 eV. Three changes of channel on silica were 0.95 eV off, against 0.57. Six conduction edges by internal photoemission were from 0.4 eV too low to 1.4 eV too high. These figures are from before hydrogen was tethered to the anions in the melt. The channel's gap, which the barrier for electrons subtracts, is unchecked, as are the density, the permittivity and the bonds.", "properties": {}}, "caveats": ["A stack has a gap if r²SCAN gives it over 0.3 eV at its one k-point. The others are averaged in, and the mean is unsound if they are the majority.", "By our own rule, a cell is partly crystallised if its cations' strongest Bragg peak is over half a perfect crystal's. Glassy ones have 0.15 to 0.4 of it, and some lie between.", "The hybrid's gaps of these glasses can miss those of real films by about 2 eV either way. Silica's is 9.9 eV against a measured 8.9 (Afanas'ev and Stesmans, 2000).", "The quick quench leaves defects in some films, such as molecules of water, or silicon with under four anions."], "caution": "Some of these results are doubtful; see the notes after them.", "against_photoemission": "This very pair wasn't compared. In the check's SiO₂ on monolayer WS₂, the barrier for holes is 0.97 eV above one group's measured value. In the check's SiO₂ on multilayer WS₂, the insulator's conduction edge over the channel's valence edge is 0.59 eV above one group's measured value, and the barrier for holes is 0.85 eV above one group's measured value. Nitrogen moves the valence edge, and this design may miss by another amount.", "this_stack": {"electron_barrier_ev": 2.778, "hole_barrier_ev": 1.828, "r2scan_gap_at_one_k_point_ev": 1.741}, "mean_of_all_stacks": {"electron_barrier_ev": 2.071, "hole_barrier_ev": 2.54, "percent_with_a_gap": 100.0}, "stacks_in_the_mean": "4 of 16", "partly_crystallised": false, "strongest_bragg_peak_of_the_cations": 0.202, "closest_pair_across_without_hydrogen": {"atoms": "S–O", "angstrom": 2.82}, "hydrogens_on_no_anion": 0, "oxygens_with_two_or_more_hydrogens": 2, "silicons_with_under_four_anions": 0, "quench_ps": 15.3, "structure_from_learned_potential": {"lattice_angstrom": [[10.97, 0.0, 0.0], [-5.485, 9.5, 0.0], [0.0, 0.0, 24.649]], "sites_fractional": [["W", 0.2098, 0.6829, 0.0597], ["S", 0.8786, 0.3494, 0.9942], ["S", 0.8765, 0.3498, 0.1211], ["W", 0.3761, 0.0164, 0.0598], ["S", 0.0455, 0.684, 0.9956], ["S", 0.042, 0.6817, 0.1223], ["W", 0.2097, 0.1821, 0.0589], ["S", 0.8763, 0.8472, 0.9954], ["S", 0.8774, 0.8505, 0.1228], ["W", 0.3772, 0.5151, 0.0598], ["S", 0.0437, 0.1824, 0.9946], ["S", 0.042, 0.1809, 0.1218], ["W", 0.5427, 0.8488, 0.0592], ["S", 0.2105, 0.5159, 0.9973], ["S", 0.2089, 0.5145, 0.1225], ["W", 0.5428, 0.3492, 0.0594], ["S", 0.2102, 0.0155, 0.9957], ["S", 0.2088, 0.0159, 0.123], ["W", 0.7114, 0.6828, 0.06], ["S", 0.3768, 0.3501, 0.9958], ["S", 0.3757, 0.3485, 0.1229], ["W", 0.8775, 0.0152, 0.058], ["S", 0.5455, 0.6824, 0.9973], ["S", 0.5436, 0.6834, 0.1232], ["W", 0.7101, 0.1836, 0.0578], ["S", 0.3763, 0.8497, 0.9968], ["S", 0.3767, 0.8495, 0.123], ["W", 0.877, 0.5161, 0.0581], ["S", 0.5418, 0.1824, 0.9954], ["S", 0.5453, 0.1838, 0.1228], ["W", 0.0433, 0.8493, 0.0593], ["S", 0.7089, 0.5161, 0.9957], ["S", 0.7112, 0.5155, 0.1227], ["W", 0.0426, 0.3475, 0.059], ["S", 0.7083, 0.014, 0.9949], ["S", 0.7117, 0.0182, 0.1201], ["O", 0.64, 0.4477, 0.2731], ["O", 0.0047, 0.4077, 0.3068], ["Si", 0.9006, 0.9077, 0.7099], ["O", 0.1204, 0.1156, 0.8448], ["O", 0.2509, 0.8065, 0.6493], ["Mg", 0.5929, 0.7287, 0.6529], ["Si", 0.2258, 0.2784, 0.833], ["O", 0.4418, 0.1499, 0.4811], ["Si", 0.9329, 0.2625, 0.2739], ["Mg", 0.7352, 0.9014, 0.3053], ["Si", 0.6457, 0.5646, 0.4214], ["O", 0.0177, 0.8147, 0.5835], ["Mg", 0.1219, 0.72, 0.8429], ["Mg", 0.6524, 0.2785, 0.2595], ["O", 0.5587, 0.6022, 0.4644], ["O", 0.9252, 0.7718, 0.7227], ["Si", 0.089, 0.9746, 0.6072], ["O", 0.2902, 0.4153, 0.384], ["Mg", 0.2317, 0.0512, 0.4894], ["Si", 0.5717, 0.2303, 0.7818], ["O", 0.2079, 0.7607, 0.4562], ["N", 0.8209, 0.7689, 0.3002], ["O", 0.1952, 0.6522, 0.5545], ["O", 0.3141, 0.8396, 0.8637], ["O", 0.9921, 0.9879, 0.6549], ["O", 0.2577, 0.5314, 0.7055], ["O", 0.6106, 0.9498, 0.351], ["O", 0.4758, 0.5036, 0.757], ["Si", 0.8793, 0.425, 0.6538], ["Si", 0.3478, 0.9677, 0.6283], ["Mg", 0.9792, 0.0462, 0.4948], ["Mg", 0.0799, 0.687, 0.6076], ["N", 0.3804, 0.2253, 0.3833], ["O", 0.0386, 0.0026, 0.2544], ["N", 0.64, 0.3985, 0.8095], ["Si", 0.821, 0.4554, 0.5343], ["O", 0.6385, 0.4057, 0.4348], ["Si", 0.1379, 0.6153, 0.493], ["O", 0.4435, 0.8928, 0.7641], ["O", 0.9605, 0.267, 0.4068], ["O", 0.295, 0.2181, 0.2772], ["Mg", 0.3729, 0.5572, 0.4416], ["Si", 0.3238, 0.4947, 0.7562], ["O", 0.4836, 0.2429, 0.7303], ["O", 0.4713, 0.7991, 0.6662], ["O", 0.2014, 0.3827, 0.8759], ["O", 0.1807, 0.5034, 0.4665], ["O", 0.9914, 0.2233, 0.5319], ["Mg", 0.6425, 0.7929, 0.8622], ["O", 0.741, 0.2823, 0.5353], ["Mg", 0.1907, 0.2802, 0.5437], ["O", 0.6701, 0.9461, 0.2373], ["Si", 0.9505, 0.038, 0.8261], ["Mg", 0.9546, 0.8583, 0.3955], ["O", 0.9821, 0.5815, 0.6803], ["Si", 0.2629, 0.5561, 0.8664], ["Mg", 0.045, 0.6076, 0.2978], ["O", 0.6293, 0.9647, 0.4927], ["O", 0.3958, 0.4029, 0.5457], ["O", 0.5945, 0.9414, 0.8514], ["O", 0.6766, 0.1756, 0.7591], ["O", 0.1272, 0.0779, 0.5552], ["Mg", 0.8622, 0.5238, 0.414], ["Mg", 0.6264, 0.8801, 0.4236], ["Mg", 0.9914, 0.3435, 0.8804], ["O", 0.8076, 0.8807, 0.5256], ["O", 0.2427, 0.0291, 0.6352], ["O", 0.7986, 0.2359, 0.239], ["O", 0.4701, 0.2829, 0.6238], ["O", 0.5326, 0.5419, 0.6295], ["N", 0.601, 0.5618, 0.3572], ["O", 0.0963, 0.8986, 0.3377], ["O", 0.3927, 0.6689, 0.9038], ["O", 0.815, 0.673, 0.4326], ["Mg", 0.3861, 0.7652, 0.592], ["O", 0.142, 0.7444, 0.7618], ["Si", 0.509, 0.2373, 0.4254], ["Si", 0.5297, 0.0369, 0.3517], ["O", 0.2445, 0.3227, 0.6294], ["Si", 0.4082, 0.3894, 0.6116], ["N", 0.8953, 0.6316, 0.8682], ["Mg", 0.4558, 0.381, 0.3181], ["O", 0.1153, 0.551, 0.8732], ["O", 0.8637, 0.1207, 0.3158], ["N", 0.9541, 0.5155, 0.4856], ["Si", 0.2414, 0.2503, 0.3981], ["O", 0.9408, 0.3184, 0.655], ["Mg", 0.2971, 0.0555, 0.3263], ["Mg", 0.306, 0.7433, 0.7168], ["N", 0.102, 0.1607, 0.3522], ["O", 0.1752, 0.6435, 0.3617], ["O", 0.8466, 0.8923, 0.8538], ["O", 0.9115, 0.4896, 0.5921], ["O", 0.5531, 0.7496, 0.5647], ["O", 0.9617, 0.0208, 0.7598], ["O", 0.714, 0.3466, 0.6666], ["Mg", 0.58, 0.5821, 0.5438], ["O", 0.2025, 0.6511, 0.2383], ["O", 0.5956, 0.1635, 0.398], ["O", 0.4024, 0.9564, 0.569], ["Si", 0.9411, 0.1309, 0.3743], ["O", 0.0369, 0.7483, 0.2488], ["O", 0.8596, 0.555, 0.3375], ["Si", 0.6794, 0.9057, 0.5447], ["Si", 0.8094, 0.4727, 0.8307], ["Mg", 0.1267, 0.4441, 0.3706], ["O", 0.7392, 0.8627, 0.7006], ["O", 0.505, 0.108, 0.2982], ["Si", 0.7362, 0.5888, 0.3138], ["O", 0.0435, 0.9152, 0.4658], ["O", 0.8952, 0.5335, 0.7741], ["Mg", 0.854, 0.2059, 0.5841], ["Mg", 0.9792, 0.3382, 0.4779], ["O", 0.0667, 0.2507, 0.2488], ["Mg", 0.123, 0.3417, 0.6787], ["Mg", 0.7291, 0.1421, 0.8333], ["O", 0.1864, 0.2073, 0.4604], ["O", 0.4203, 0.7424, 0.4163], ["Mg", 0.5916, 0.9725, 0.7074], ["Mg", 0.8985, 0.761, 0.5117], ["Si", 0.5435, 0.2429, 0.6707], ["O", 0.2039, 0.3284, 0.7715], ["Si", 0.2919, 0.7673, 0.3994], ["N", 0.4883, 0.1101, 0.832], ["Si", 0.1282, 0.1603, 0.2806], ["O", 0.3241, 0.5942, 0.8051], ["O", 0.8503, 0.9788, 0.4046], ["O", 0.7107, 0.0178, 0.5926], ["O", 0.8244, 0.3478, 0.8583], ["Mg", 0.5613, 0.0914, 0.5229], ["Si", 0.5332, 0.4687, 0.8153], ["O", 0.5951, 0.6028, 0.8525], ["Si", 0.9964, 0.8473, 0.2821], ["O", 0.7497, 0.5535, 0.5365], ["O", 0.389, 0.3287, 0.8394], ["O", 0.4978, 0.0755, 0.6616], ["O", 0.362, 0.9266, 0.3713], ["Si", 0.9882, 0.6689, 0.7363], ["Si", 0.4503, 0.9351, 0.8272], ["O", 0.9146, 0.1624, 0.8406], ["H", 0.6709, 0.9119, 0.2013], ["H", 0.175, 0.7135, 0.2207], ["H", 0.7073, 0.049, 0.2332], ["H", 0.206, 0.5909, 0.2105], ["H", 0.8844, 0.6185, 0.9092], ["H", 0.3791, 0.7524, 0.9026], ["H", 0.4396, 0.1326, 0.8618], ["H", 0.859, 0.6994, 0.8593]]}, "structure_after_r2scan": {"lattice_angstrom": [[10.97, 0.0, 0.0], [-5.485, 9.5, 0.0], [0.0, 0.0, 24.649]], "sites_fractional": [["W", 0.2674, 0.6913, 0.0608], ["S", 0.9357, 0.3568, 0.9963], ["S", 0.934, 0.3583, 0.1239], ["W", 0.4341, 0.0251, 0.061], ["S", 0.102, 0.6925, 0.9966], ["S", 0.0998, 0.691, 0.1237], ["W", 0.268, 0.1915, 0.0607], ["S", 0.9345, 0.8573, 0.9964], ["S", 0.9346, 0.8578, 0.1245], ["W", 0.4346, 0.5244, 0.0612], ["S", 0.1015, 0.1909, 0.9968], ["S", 0.1011, 0.1892, 0.1245], ["W", 0.6009, 0.8583, 0.0606], ["S", 0.2658, 0.5219, 0.999], ["S", 0.267, 0.5239, 0.125], ["W", 0.6006, 0.358, 0.0607], ["S", 0.268, 0.025, 0.9969], ["S", 0.2669, 0.0245, 0.1246], ["W", 0.7684, 0.6918, 0.0607], ["S", 0.4344, 0.3587, 0.9969], ["S", 0.4344, 0.3576, 0.1248], ["W", 0.9352, 0.0239, 0.0601], ["S", 0.6012, 0.6915, 0.9973], ["S", 0.602, 0.692, 0.1246], ["W", 0.7674, 0.1918, 0.0603], ["S", 0.4343, 0.8594, 0.9977], ["S", 0.4338, 0.858, 0.1246], ["W", 0.9347, 0.5247, 0.0599], ["S", 0.6, 0.1912, 0.9968], ["S", 0.601, 0.1919, 0.1245], ["W", 0.1007, 0.8582, 0.0606], ["S", 0.7667, 0.5243, 0.9971], ["S", 0.7688, 0.5248, 0.1243], ["W", 0.1003, 0.3558, 0.0614], ["S", 0.7677, 0.0245, 0.9966], ["S", 0.7702, 0.0265, 0.1231], ["O", 0.6188, 0.4435, 0.2713], ["O", 0.9876, 0.4041, 0.3046], ["Si", 0.889, 0.9022, 0.7117], ["O", 0.1139, 0.1152, 0.8463], ["O", 0.2372, 0.8058, 0.6491], ["Mg", 0.5814, 0.7298, 0.653], ["Si", 0.22, 0.2777, 0.8338], ["O", 0.4238, 0.1481, 0.48], ["Si", 0.913, 0.2579, 0.2721], ["Mg", 0.7122, 0.8929, 0.3049], ["Si", 0.6287, 0.5619, 0.4197], ["O", 0.0022, 0.8127, 0.5826], ["Mg", 0.1194, 0.7208, 0.8433], ["Mg", 0.6368, 0.2762, 0.2629], ["O", 0.5415, 0.5994, 0.4628], ["O", 0.915, 0.7674, 0.7251], ["Si", 0.073, 0.9721, 0.607], ["O", 0.2706, 0.4103, 0.3818], ["Mg", 0.2143, 0.0493, 0.489], ["Si", 0.5633, 0.2298, 0.7817], ["O", 0.1925, 0.7574, 0.4577], ["N", 0.8015, 0.764, 0.296], ["O", 0.1773, 0.6453, 0.5552], ["O", 0.3114, 0.8406, 0.8657], ["O", 0.978, 0.9819, 0.6562], ["O", 0.2461, 0.5306, 0.7068], ["O", 0.5905, 0.944, 0.3509], ["O", 0.4656, 0.5003, 0.7563], ["Si", 0.8631, 0.4249, 0.6531], ["Si", 0.3337, 0.9671, 0.6277], ["Mg", 0.962, 0.0434, 0.4941], ["Mg", 0.0652, 0.6865, 0.6075], ["N", 0.3605, 0.2203, 0.3817], ["O", 0.0224, 0.9979, 0.2519], ["N", 0.634, 0.3993, 0.8086], ["Si", 0.8031, 0.4534, 0.5338], ["O", 0.6194, 0.4018, 0.4326], ["Si", 0.1204, 0.61, 0.4934], ["O", 0.4331, 0.8928, 0.7647], ["O", 0.9417, 0.2619, 0.4053], ["O", 0.2759, 0.2161, 0.2753], ["Mg", 0.3538, 0.5502, 0.4405], ["Si", 0.3141, 0.4927, 0.7566], ["O", 0.4708, 0.2398, 0.7314], ["O", 0.46, 0.801, 0.6661], ["O", 0.1989, 0.3836, 0.8773], ["O", 0.162, 0.4978, 0.4662], ["O", 0.9728, 0.2193, 0.5306], ["Mg", 0.6355, 0.7924, 0.8617], ["O", 0.7238, 0.2801, 0.5354], ["Mg", 0.173, 0.2783, 0.5429], ["O", 0.6395, 0.9345, 0.2369], ["Si", 0.9441, 0.0379, 0.8275], ["Mg", 0.9381, 0.8564, 0.3942], ["O", 0.9717, 0.5801, 0.6798], ["Si", 0.2632, 0.5579, 0.868], ["Mg", 0.0265, 0.605, 0.2973], ["O", 0.614, 0.9646, 0.4922], ["O", 0.3793, 0.3984, 0.5446], ["O", 0.5901, 0.9429, 0.8508], ["O", 0.6678, 0.1746, 0.759], ["O", 0.1086, 0.0757, 0.5551], ["Mg", 0.8482, 0.5234, 0.4123], ["Mg", 0.6069, 0.8735, 0.4237], ["Mg", 0.9893, 0.3482, 0.8778], ["O", 0.7897, 0.8764, 0.5238], ["O", 0.2279, 0.0277, 0.6341], ["O", 0.7793, 0.2334, 0.2371], ["O", 0.4525, 0.2829, 0.6249], ["O", 0.515, 0.5422, 0.628], ["N", 0.5836, 0.5612, 0.3555], ["O", 0.0762, 0.8904, 0.335], ["O", 0.3964, 0.6744, 0.9038], ["O", 0.7984, 0.6698, 0.4304], ["Mg", 0.371, 0.7628, 0.5921], ["O", 0.1332, 0.7405, 0.7625], ["Si", 0.4894, 0.2339, 0.424], ["Si", 0.5087, 0.0301, 0.3515], ["O", 0.2272, 0.3242, 0.628], ["Si", 0.3914, 0.3888, 0.6106], ["N", 0.8925, 0.6344, 0.8663], ["Mg", 0.4348, 0.3796, 0.3172], ["O", 0.1163, 0.5547, 0.8758], ["O", 0.8428, 0.1163, 0.3139], ["N", 0.9368, 0.5134, 0.4854], ["Si", 0.2213, 0.2451, 0.3964], ["O", 0.9242, 0.3178, 0.6531], ["Mg", 0.2775, 0.05, 0.3247], ["Mg", 0.2961, 0.7439, 0.7167], ["N", 0.0815, 0.1549, 0.3501], ["O", 0.1494, 0.6374, 0.3636], ["O", 0.8406, 0.8946, 0.8572], ["O", 0.892, 0.4919, 0.5919], ["O", 0.5355, 0.7477, 0.5632], ["O", 0.9517, 0.0159, 0.7615], ["O", 0.6985, 0.348, 0.6672], ["Mg", 0.5627, 0.5799, 0.5424], ["O", 0.2059, 0.6654, 0.2452], ["O", 0.5748, 0.1583, 0.397], ["O", 0.3877, 0.9545, 0.5683], ["Si", 0.9204, 0.1255, 0.3724], ["O", 0.018, 0.7418, 0.2455], ["O", 0.8387, 0.5495, 0.3351], ["Si", 0.6633, 0.9032, 0.5439], ["Si", 0.8028, 0.4726, 0.8301], ["Mg", 0.1067, 0.4391, 0.3696], ["O", 0.727, 0.8546, 0.703], ["O", 0.4853, 0.1012, 0.2976], ["Si", 0.716, 0.5852, 0.3115], ["O", 0.0267, 0.9128, 0.4646], ["O", 0.8889, 0.5258, 0.7734], ["Mg", 0.8372, 0.202, 0.5834], ["Mg", 0.959, 0.3329, 0.4766], ["O", 0.044, 0.2427, 0.2462], ["Mg", 0.108, 0.3457, 0.6775], ["Mg", 0.7235, 0.1442, 0.8334], ["O", 0.167, 0.2036, 0.4588], ["O", 0.3999, 0.7355, 0.4151], ["Mg", 0.5791, 0.9751, 0.7072], ["Mg", 0.882, 0.758, 0.5104], ["Si", 0.5278, 0.2427, 0.6709], ["O", 0.1943, 0.3277, 0.7732], ["Si", 0.2714, 0.7616, 0.3999], ["N", 0.4827, 0.1114, 0.833], ["Si", 0.1085, 0.1553, 0.2787], ["O", 0.3187, 0.5932, 0.806], ["O", 0.8299, 0.9728, 0.4023], ["O", 0.6981, 0.0127, 0.5931], ["O", 0.8193, 0.3503, 0.8597], ["Mg", 0.5436, 0.0904, 0.5213], ["Si", 0.5259, 0.4681, 0.8144], ["O", 0.5883, 0.6025, 0.8514], ["Si", 0.977, 0.8412, 0.2792], ["O", 0.7309, 0.5506, 0.5344], ["O", 0.3832, 0.3272, 0.8393], ["O", 0.4835, 0.0761, 0.6608], ["O", 0.341, 0.9201, 0.3712], ["Si", 0.9794, 0.665, 0.7367], ["Si", 0.445, 0.9366, 0.8278], ["O", 0.9099, 0.1645, 0.8407], ["H", 0.6515, 0.9021, 0.202], ["H", 0.1729, 0.7206, 0.2252], ["H", 0.6774, 0.0371, 0.2329], ["H", 0.2187, 0.6067, 0.2194], ["H", 0.8793, 0.621, 0.9071], ["H", 0.3796, 0.7566, 0.9004], ["H", 0.4312, 0.1332, 0.862], ["H", 0.8568, 0.7027, 0.857]]}, "definitions": "The barrier for holes is the channel's valence edge less the insulator's, and that for electrons is the insulator's conduction edge less the channel's. By our own rule, the glass's valence edge passes over one filled level for every 20 anions, which in oxides usually puts it 0.2 to 0.7 eV under the highest, and with nitrogen can put it further. Its conduction edge passes over up to as many empty levels that are spread over fewer than ten atoms.", "notes_on_the_results": {"caveats": ["The barriers rest on the dipoles of the film's faces, which the potential and the assumed amount of hydrogen set, and the standard errors leave that out. The potential feels no long-range field, and nothing keeps a film unpolarised. So a stack's barriers are for the film's middle, between faces whose own can differ by up to 1 eV in the stacks that count. An insulator that is grown on a sheet may meet it quite differently, and its screening of the sheet's gap isn't included."]}, "run_times": ["r²SCAN and HSE06 on the channel in our DFT code, 2 runs (3 to 12 atoms): 22 to 28 s each on 16 vCPUs (AMD EPYC, Intel Xeon).", "melt, quench and vibrations of the glass with PET-MAD, 6 runs (126 atoms): 2,773 to 2,915 s each on 4 vCPUs (AMD EPYC).", "r²SCAN relaxation of the glass in our DFT code, 6 runs (126 atoms): 111 to 414 s each on 16 vCPUs (AMD EPYC).", "levels of the glass in our DFT code, once with HSE06 and twice with dielectric-dependent PBE0, 6 runs (126 atoms): 285 to 457 s each on 16 vCPUs (AMD EPYC).", "melt and quench of the film with PET-MAD, 16 runs (148 atoms): 2,473 to 2,885 s each on 4 vCPUs (AMD EPYC).", "relaxation of the sheet on the film with PET-MAD and D3, 16 runs (184 atoms): 605 to 832 s each on 4 vCPUs (AMD EPYC).", "r²SCAN+rVV10 relaxation of the stack in our DFT code, 16 runs (184 atoms): 73 to 186 s each on 16 vCPUs (AMD EPYC, Intel Xeon)."]}